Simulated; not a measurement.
{"material": "amorphous Co₆₆Ta₁₇B₁₁Ga₆", "nominal_atomic_percent": {"B": 11.0, "Co": 66.0, "Ga": 6.0, "Ta": 17.0}, "how_its_cells_were_made": "The learned potential PET-OMat-S 1.0 cooled 4 melts of about 100 atoms (starting temperature 3600 to 4200 K) at 100 to 120 K/ps, with its pressure corrected to DFT's, to 45% of their starting temperature, and then to 300 K in a few ps. VASP, in r²SCAN at one k-point, with collinear spin from a ferromagnetic start, then relaxed each glass's atoms and volume at 0 K. So fast a quench leaves more disorder than a real glass has, and the composition may really crystallise or unmix.", "cell": "Number 1 of 4. One cell's values scatter about the glass's.", "atoms_in_the_cell": {"B": 11, "Co": 66, "Ga": 6, "Ta": 17}, "structure": {"method": "A learned potential's quench, relaxed in r²SCAN by VASP.", "cubic_cell_side_angstrom": 10.476, "positions_angstrom": {"B": [[9.37, 8.2, 8.9], [1.44, 8.17, 3.61], [0.76, 0.36, 7.18], [0.36, 9.71, 1.12], [2.43, 0.53, 3.86], [5.32, 1.69, 4.8], [7.84, 8.48, 1.13], [9.06, 5.51, 0.52], [0.17, 4.31, 8.28], [3.76, 8.52, 1.32], [0.57, 3.09, 4.27]], "Co": [[0.78, 7.69, 7.79], [9.78, 9.97, 8.13], [2.35, 1.47, 7.3], [7.04, 2.54, 7.38], [0.78, 6.4, 2.89], [9.6, 1.32, 3.9], [2.0, 9.58, 8.4], [5.37, 7.65, 8.05], [1.53, 2.83, 0.53], [1.76, 8.19, 1.59], [6.24, 4.71, 7.67], [10.12, 4.85, 4.61], [1.87, 3.33, 8.77], [7.61, 4.92, 9.74], [5.23, 9.77, 2.03], [9.82, 3.66, 10.1], [4.07, 5.17, 8.0], [9.75, 6.16, 9.14], [0.8, 10.07, 3.14], [4.46, 8.52, 5.46], [1.19, 3.73, 6.32], [0.69, 8.36, 9.99], [5.54, 3.77, 5.41], [3.29, 4.78, 10.14], [6.68, 5.27, 3.53], [6.75, 8.53, 6.08], [5.83, 1.02, 8.97], [0.95, 6.75, 5.37], [7.77, 7.45, 9.84], [10.3, 2.21, 7.82], [9.91, 8.25, 4.02], [5.73, 10.06, 4.28], [8.98, 9.72, 2.33], [4.2, 1.14, 3.06], [3.46, 1.6, 9.69], [1.93, 4.6, 3.67], [9.66, 7.43, 1.14], [8.24, 6.51, 5.1], [8.06, 10.05, 4.64], [5.67, 8.0, 0.58], [0.04, 3.96, 2.19], [7.78, 4.41, 5.77], [9.48, 2.84, 5.76], [3.76, 0.43, 5.4], [1.2, 1.39, 5.24], [7.29, 2.01, 5.0], [3.1, 7.4, 7.05], [4.34, 5.03, 3.66], [3.3, 9.23, 3.39], [6.96, 10.18, 0.44], [7.21, 6.39, 1.38], [6.07, 0.48, 6.45], [1.69, 5.64, 8.03], [5.77, 3.07, 3.14], [4.53, 9.83, 10.16], [1.62, 2.09, 2.88], [3.0, 6.98, 4.27], [10.16, 10.27, 5.57], [8.67, 4.1, 7.94], [4.98, 7.32, 2.92], [5.4, 1.52, 0.88], [8.52, 3.37, 3.57], [5.36, 5.01, 1.4], [7.66, 6.55, 7.61], [9.93, 5.65, 6.77], [9.17, 9.69, 10.43]], "Ga": [[3.02, 5.22, 5.89], [8.43, 0.77, 6.8], [3.15, 6.12, 1.79], [5.57, 3.38, 9.79], [8.95, 5.86, 2.87], [5.56, 6.05, 9.73]], "Ta": [[3.17, 7.52, 9.65], [5.66, 6.31, 5.67], [9.93, 1.51, 1.47], [1.85, 9.2, 5.74], [3.21, 2.76, 4.75], [8.2, 1.69, 9.56], [3.6, 3.23, 1.7], [4.53, 2.51, 7.34], [0.85, 0.88, 9.6], [7.16, 0.97, 2.67], [7.63, 3.64, 1.36], [4.21, 9.93, 7.68], [2.6, 0.21, 1.27], [7.13, 9.38, 8.43], [7.27, 8.1, 3.39], [9.21, 8.23, 6.44], [1.02, 5.53, 0.31]]}}, "density": {"method": "The volume that VASP's r²SCAN gave after the learned potential's quench.", "known_error": "Against 31 measured amorphous metals it was 3% high on average, and its root-mean-square error in a change was 9%.", "g_per_cm3": 10.8}}